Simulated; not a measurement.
{"formula": "Na3Sn2ClF6", "space_group": "R-3c", "property": "the band gap in LAK, TASK, mTASK or HLE17, semilocal stand-ins for a hybrid", "method": {"name": "a meta-GGA made for gaps, starting from the crystal as relaxed in r²SCAN", "program": "VASP 6.6.1", "settings": {"functional": "mTASK"}, "run_in": "mTASK", "in_general": "Each meta-GGA is self-consistent on the ground state's structure and magnetic order, without spin–orbit coupling. Against measured gaps, our mean signed errors for s–p semiconductors and for insulators over 4.5 eV were: TASK +0.1 and −0.5 eV, mTASK +0.4 and +0.5, LAK −0.2 and −2.4, HLE17 −0.3 and −1.7, and r²SCAN −0.6 and −2.5. All were low for oxides with empty d shells, and TASK averaged −0.7 in oxides and fluorides. VASP gives the levels, and our own scripts find the band edges. Any check in GPAW calls Libxc through a wrapper of our own for LAK and HLE17, and makes some of its PAW files afresh."}, "values": {"band_gap_in_mTASK_in_eV": 5.05, "excess_of_the_least_direct_gap_over_the_band_gap_in_mTASK_in_eV": 0.23}, "structure": {"cell": {"a": 5.722, "c": 42.993}, "sites": [["Na", "6b", 0, 0, 0], ["Na", "12c", 0, 0, 0.1844], ["Sn", "12c", 0, 0, 0.1081], ["Cl", "6a", 0, 0, 0.25], ["F", "36f", 0.0434, 0.418, 0.3069]], "relaxed_in": "r²SCAN", "starting_structure": "a calculated one from the Materials Cloud three-dimensional crystals database, as copied in the data set Massive Atomic Diversity"}, "notes_on_the_results": {"notes": ["Band gap in mTASK, by VASP, on the structure that r²SCAN gave: 5.05 eV, indirect, from the zone-boundary point k = (0, 0.5, 1) to a point near k = (0.32, 0.34, 1). The least direct gap is 5.28 eV, at a point near k = (0.27, 0.36, 0.86). Here k is in the reciprocal axes of the conventional cell.", "Band gap in r²SCAN itself, by our DFT code in the ground state: 3.66 eV, indirect, from the zone-boundary point k = (0, 0.5, 1) to a point near k = (0.32, 0.33, 1.12)."]}, "run_times": {"this_calculation": ["VASP, mTASK ground state and band-edge search (24 atoms, 32 k-points): 14 min on 16 vCPUs (AMD EPYC)."]}}